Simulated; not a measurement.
{"material": "amorphous Ti₇₄Nb₂₁Ge₅ oxide", "family": "optical oxide films and glasses", "design": {"base": "Ti", "second": "Nb", "second_percent": 21, "third": "Ge", "third_percent": 5, "fourth": null, "fourth_percent": 0}, "nominal_atomic_percent": {"Ge": 1.61, "Nb": 6.76, "O": 67.79, "Ti": 23.83}, "method": "One cell of this glass, which learned potentials quenched from the melt and DFT then relaxed. One cell's values scatter about the glass's. Springs kept the hot anions from pairing. So fast a quench leaves more disorder than a real glass has, and the composition may really crystallise or unmix. VASP then calculated the cells in r²SCAN+rVV10 at one k-point, without spin. A cell counts as relaxed if no force is over 0.15 eV/Å. A learned potential proposes how the ions follow a strain or a field, and directions in which it slides are pinned. That can leave one cell's modulus a fifth too high. The moduli are Voigt's averages, an upper bound. Neighbours are counted within 1.32 times the cation's usual distance to its three nearest anions, and their means are over the cations. The mean bond length averages each kind of bond's median. The formation energy is from the elements' crystals and molecules, whose runs had their own cutoff and k-meshes, with no correction. The electrons' responses are plain r²SCAN's. The spectrum is of independent electrons on a finer mesh, with the empty bands raised by HSE06's shift. Tauc's line is fitted where α is 30,000 to 200,000 per cm, and no gap is given where it ends well below the cells' lowest transitions. The index is at 633 nm, from ε∞ in a finite field, with that spectrum's dispersion.", "check_against_measurements": {"summary": "Against measurements on dense films and bulk glasses of oxides and oxynitrides, this method's mean error, and its root-mean-square error in a change, were: density 1% low and 5% (45 cases); Young's modulus 18% low and 21% (29 cases); index 1% high and 3% (34 cases); dielectric constant κ 3% low and 37% (76 cases); Tauc gap 13% low and 23% (31 cases, and 1 with no value). Over amorphous materials of all sorts, they were 1% high and 2% for 50 bond lengths, and 1% high and 13% for 53 coordination numbers. No formation energy or thermal conductivity was compared.", "properties": {"density": {"bar": "met", "least_change_taken_as_resolved": "12%"}, "Young's modulus": {"bar": "missed, with an error in a change of 21% (23% among films), against a bar of 11% and 64% for predicting no change", "least_change_taken_as_resolved": "26%"}, "refractive index": {"bar": "missed, with an error in a change of 4.1% among films, against a bar of 3.5% and 19% for predicting no change", "least_change_taken_as_resolved": "7%"}, "dielectric constant κ": {"bar": "missed, with an error in a change of 37% (45% among films), against a bar of 15% and 90% for predicting no change", "least_change_taken_as_resolved": "57%"}, "Tauc gap": {"bar": "missed, with an error in a change of 23%, against a bar of 9% and 39% for predicting no change", "least_change_taken_as_resolved": "26%"}, "mean bond length": {"bar": "missed, with an error in a change of 2.7% among films, against a bar of 2% and 22% for predicting no change", "least_change_taken_as_resolved": "4%"}, "mean coordination number": {"bar": "missed, with an error in a change of 13% (15% among films), against a bar of 10% and 69% for predicting no change", "least_change_taken_as_resolved": "17%"}}}, "atoms_in_the_cell": {"Ge": 2, "Nb": 6, "O": 67, "Ti": 24}, "density_g_per_cm3": 4.161, "youngs_modulus_gpa": 122.45, "mean_coordination": 5.719, "mean_bond_length_angstrom": 1.951, "formation_energy_ev_per_atom": -3.096, "static_dielectric_constant": 26.602, "refractive_index": 2.37, "tauc_gap_ev": 4.035, "bulk_modulus_gpa": 103.454, "shear_modulus_gpa": 46.998, "electronic_dielectric_constant": 5.287, "hse06_gap_between_levels_at_gamma_ev": 4.087, "failures": [], "structure_from_the_learned_potential": {"cubic_cell_side_angstrom": 10.511, "positions_angstrom": {"Ge": [[8.593, 9.438, 5.321], [10.067, 9.982, 0.814]], "Nb": [[6.567, 2.76, 7.182], [10.475, 8.408, 8.325], [0.208, 6.906, 0.877], [0.932, 7.615, 5.214], [4.817, 0.759, 2.394], [0.57, 3.257, 6.905]], "O": [[6.925, 8.166, 0.419], [9.538, 6.651, 4.945], [6.513, 6.816, 2.816], [1.171, 3.398, 2.701], [3.471, 9.413, 3.199], [10.351, 2.704, 0.561], [9.789, 5.522, 0.01], [3.145, 5.599, 9.231], [9.135, 0.418, 4.577], [0.678, 8.61, 3.681], [7.339, 5.824, 9.564], [4.489, 9.529, 6.956], [5.077, 8.455, 4.87], [1.618, 6.041, 4.506], [6.49, 1.493, 3.032], [9.582, 8.342, 10.239], [1.193, 7.179, 7.217], [9.122, 7.531, 1.93], [2.84, 1.129, 2.067], [0.087, 1.627, 7.651], [7.929, 4.87, 4.458], [7.012, 6.778, 6.29], [7.374, 2.402, 5.53], [8.499, 10.183, 1.57], [5.697, 3.922, 3.746], [8.351, 3.474, 10.036], [1.308, 9.667, 8.223], [2.39, 3.302, 6.978], [0.033, 2.839, 5.155], [9.816, 5.339, 2.476], [2.922, 0.788, 6.428], [8.969, 2.703, 2.872], [0.025, 3.722, 8.819], [3.436, 1.036, 9.156], [9.981, 8.797, 6.246], [5.938, 9.565, 2.574], [4.44, 7.766, 1.175], [8.095, 1.531, 8.231], [5.167, 2.097, 1.022], [5.093, 5.152, 0.519], [4.057, 6.251, 3.395], [4.326, 1.078, 4.388], [8.631, 9.283, 8.373], [6.221, 8.29, 8.497], [1.354, 0.582, 4.244], [7.726, 4.324, 7.507], [8.088, 8.436, 3.967], [7.153, 9.718, 6.269], [10.003, 4.925, 6.863], [1.096, 7.297, 9.628], [5.811, 3.114, 9.207], [0.349, 0.741, 2.01], [2.39, 8.766, 5.581], [5.706, 1.135, 7.653], [5.004, 3.406, 6.419], [0.934, 8.947, 1.261], [9.132, 6.793, 8.203], [2.946, 3.599, 4.53], [2.43, 3.292, 0.06], [10.209, 0.433, 9.9], [7.269, 4.339, 1.679], [4.452, 10.308, 0.641], [6.355, 10.483, 9.753], [3.679, 4.222, 2.15], [3.579, 8.592, 9.143], [1.826, 5.929, 1.403], [4.154, 6.858, 7.085]], "Ti": [[3.596, 2.479, 5.734], [8.362, 5.587, 6.057], [5.11, 1.357, 9.845], [1.697, 10.017, 2.844], [4.791, 7.867, 3.031], [7.255, 2.922, 3.76], [5.062, 8.789, 10.361], [3.049, 10.282, 7.985], [10.31, 1.558, 3.882], [2.363, 4.782, 3.348], [1.558, 2.318, 1.354], [5.55, 7.874, 6.616], [8.561, 6.412, 3.399], [7.741, 7.683, 9.338], [9.138, 4.973, 8.755], [2.79, 7.062, 8.34], [3.775, 9.901, 5.22], [9.676, 2.03, 9.258], [7.19, 10.42, 8.066], [9.205, 3.901, 1.408], [7.545, 8.793, 2.134], [6.607, 4.346, 10.351], [3.132, 4.892, 0.408], [5.397, 5.12, 2.506]]}}, "structure_relaxed_by_dft": {"cubic_cell_side_angstrom": 10.527, "positions_angstrom": {"Ge": [[8.596, 9.454, 5.324], [10.076, 10.001, 0.812]], "Nb": [[6.591, 2.765, 7.207], [10.47, 8.447, 8.332], [0.229, 6.929, 0.858], [0.927, 7.623, 5.233], [4.821, 0.74, 2.403], [0.574, 3.27, 6.92]], "O": [[6.926, 8.184, 0.418], [9.567, 6.653, 4.933], [6.524, 6.797, 2.806], [1.182, 3.387, 2.702], [3.48, 9.42, 3.207], [10.379, 2.699, 0.554], [9.815, 5.553, 10.525], [3.134, 5.662, 9.275], [9.156, 0.427, 4.597], [0.667, 8.633, 3.702], [7.358, 5.839, 9.591], [4.517, 9.559, 6.958], [5.092, 8.465, 4.868], [1.621, 6.05, 4.514], [6.504, 1.471, 3.045], [9.581, 8.377, 10.256], [1.192, 7.194, 7.226], [9.155, 7.528, 1.934], [2.83, 1.113, 2.067], [0.076, 1.635, 7.657], [7.933, 4.886, 4.475], [7.047, 6.819, 6.306], [7.388, 2.407, 5.547], [8.513, 10.193, 1.589], [5.705, 3.901, 3.738], [8.378, 3.48, 10.047], [1.315, 9.684, 8.212], [2.396, 3.309, 6.991], [0.05, 2.854, 5.164], [9.809, 5.298, 2.501], [2.936, 0.793, 6.432], [8.986, 2.694, 2.88], [0.019, 3.726, 8.828], [3.434, 1.047, 9.16], [9.982, 8.803, 6.26], [5.947, 9.569, 2.554], [4.429, 7.756, 1.175], [8.091, 1.527, 8.247], [5.154, 2.091, 1.045], [5.115, 5.141, 0.526], [4.068, 6.261, 3.418], [4.328, 1.068, 4.385], [8.631, 9.321, 8.395], [6.243, 8.325, 8.506], [1.365, 0.591, 4.246], [7.734, 4.349, 7.52], [8.095, 8.45, 3.969], [7.148, 9.724, 6.275], [10.019, 4.946, 6.879], [1.085, 7.344, 9.635], [5.843, 3.102, 9.236], [0.343, 0.73, 2.02], [2.395, 8.782, 5.59], [5.706, 1.139, 7.656], [5.023, 3.415, 6.439], [0.941, 8.965, 1.261], [9.149, 6.82, 8.221], [2.972, 3.606, 4.535], [2.464, 3.295, 0.068], [10.218, 0.422, 9.899], [7.296, 4.326, 1.668], [4.42, 10.317, 0.642], [6.334, 10.507, 9.777], [3.685, 4.26, 2.161], [3.588, 8.626, 9.146], [1.816, 5.932, 1.404], [4.174, 6.893, 7.098]], "Ti": [[3.615, 2.488, 5.751], [8.385, 5.606, 6.07], [5.101, 1.365, 9.869], [1.696, 10.024, 2.843], [4.777, 7.874, 3.037], [7.264, 2.901, 3.77], [5.056, 8.807, 10.393], [3.059, 10.3, 7.99], [10.34, 1.563, 3.898], [2.36, 4.785, 3.366], [1.57, 2.314, 1.347], [5.576, 7.908, 6.611], [8.586, 6.39, 3.396], [7.753, 7.709, 9.361], [9.157, 4.988, 8.77], [2.806, 7.102, 8.329], [3.783, 9.919, 5.231], [9.68, 2.033, 9.265], [7.161, 10.426, 8.075], [9.221, 3.876, 1.423], [7.567, 8.797, 2.145], [6.638, 4.349, 10.364], [3.158, 4.901, 0.411], [5.418, 5.125, 2.51]]}}, "run_times": ["melt and quench on the learned potential PET-MAD-S 1.6 (with VASP's single points, to correct its pressure), 6 runs (99 to 103 atoms): 8,318 to 8,759 s each on 4 vCPUs (AMD EPYC).", "r²SCAN+rVV10 relaxation in VASP, 6 runs (99 to 103 atoms): 784 to 20,017 s each on 16 vCPUs (AMD EPYC, Intel Xeon).", "r²SCAN response to a field in VASP, 4 runs (99 to 103 atoms): 2,092 to 3,608 s each on 16 vCPUs (AMD EPYC, Intel Xeon).", "r²SCAN+rVV10 force constants in VASP, 4 runs (99 to 103 atoms): 1,307 to 2,406 s each on 16 vCPUs (AMD EPYC, Intel Xeon).", "r²SCAN+rVV10 elastic constants in VASP, 5 runs (99 to 103 atoms): 1,343 to 5,950 s each on 16 vCPUs (AMD EPYC, Intel Xeon).", "HSE06 levels in VASP, 4 runs (99 to 103 atoms): 274 to 355 s each on 16 vCPUs (AMD EPYC, Intel Xeon).", "r²SCAN optical spectrum in VASP, 4 runs (99 to 103 atoms): 735 to 1,217 s each on 16 vCPUs (AMD EPYC, Intel Xeon).", "r²SCAN+rVV10 elastic constants in VASP, with no result: 7,487 s on 16 vCPUs (AMD EPYC)."]}